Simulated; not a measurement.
{"formula": "TbOsGa3", "space_group": "Pm-3m", "property": "plasma frequency and Fermi velocity", "method": {"name": "r²SCAN", "program": "Our DFT code and BoltzTraP2 26.3.1", "known_error": "In our tests on 28 metals, its plasma frequencies missed the measured ones by 13% in the median and were mostly too high, most of all in the magnets Fe and FeSn, at 1.7 and 2.6 times the measured."}, "notes": ["BoltzTraP2 interpolated the bands from 91 irreducible k-points. The sums over the Fermi surface are at 300 K, without spin–orbit coupling. The plasma frequency is Drude's, unscreened. All electrons are taken to have one mean free path λ, which isn't calculated. Correlations that make electrons heavier are left out.", "The remaining notes are on the crystal's structure and ground state.", "Tb is calculated as trivalent, with its 4f electrons held in the core, so their moment and levels are left out. Its PAW file is pslibrary's, regenerated with an added f projector that was set by agreement with VASP.", "The ground state's values with spin–orbit coupling are our DFT code's without it, plus the changes that VASP finds in r²SCAN, since our DFT code can't add it with our PAW files that hold 4f electrons in the core."], "values": {"plasma_frequency_eV": 3.43, "rms_fermi_velocity_1e5_m_per_s": 4.34, "resistivity_times_mean_free_path_1e-16_ohm_m2": 21.2}, "structure": {"cell": {"a": 6.395}, "sites": [["Tb", "3c", 0, 0.5, 0.5], ["Os", "3d", 0.5, 0, 0], ["Ga", "1b", 0.5, 0.5, 0.5], ["Ga", "8g", 0.2089, 0.2089, 0.2089]], "relaxed_in": "r²SCAN", "starting_structure": "a measured one from the Crystallography Open Database"}, "ground_state": {"method": "r²SCAN", "program": "our DFT code", "energy_above_hull_meV_per_atom": 8, "magnetic_order_without_4f_moments": "none"}, "notes_on_the_results": {"notes": ["On their own k-mesh, these sums have 0.42 states per eV and atom at the Fermi level."]}, "run_times": {"this_property": ["Our DFT code, r²SCAN single point with band energies (15 atoms, 256 k-points, bands at 20 k-points): 18 s on 4 vCPUs (AMD EPYC).", "Our DFT code, r²SCAN single point with band energies, 4 runs (15 atoms, 256 k-points): from 9 s (bands at 44 k-points) to 34 s (bands at 320 k-points) on 16 vCPUs (AMD EPYC), summing to 76 s.", "BoltzTraP2, band interpolation and Boltzmann transport, 3 runs (15 atoms, 6 bands): from 3 s (20 irreducible k-points) to 3 s (91 irreducible k-points) on 4 vCPUs (AMD EPYC), summing to 9 s.", "Together these used 22 vCPU-minutes."]}}